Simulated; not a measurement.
{"formula": "TiMnIr2", "space_group": "P4/mmm", "property": "magnetocrystalline anisotropy and orbital moments", "method": {"name": "r²SCAN with spin–orbit coupling, in the projected form, by second variation, summed by tetrahedra", "program": "dft", "known_error": "On 20 ferromagnetic metals in our tests, given their measured structures and orders, it had the measured easy direction for 16 and the anisotropy constant within a factor of two for 10, but another order can reverse its sign. r²SCAN has no unique form for spins that can tilt. On 60 random magnets with small cells, in the DFT code but with smearing, older PAW data and coarser k-meshes, the spin–orbit part in its multicollinear form, which we trust less, differed from the projected form's by a median of 21%, and had the other sign for 6. In the projected form, second variation came within 10% of self-consistent runs for 56 of the 58 of those that had both."}, "notes": ["With so heavy an element, second variation can be a third off a self-consistent result.", "The anisotropy is for 0 K, and includes the dipolar energy. We haven't tested the orbital moments against measurements.", "The remaining notes are on the crystal's structure and ground state.", "r²SCAN can give a metal moments that are too large, or that the real one lacks, and can choose the wrong order."], "caution": "The crystal's structure or ground state is in some doubt; see the notes after the results.", "structure": {"cell": {"a": 4.059, "c": 3.473}, "sites": [["Ti", "1a", 0, 0, 0], ["Mn", "1c", 0.5, 0.5, 0], ["Ir", "2e", 0, 0.5, 0.5]], "relaxed_in": "r²SCAN", "starting_structure": "a calculated one from the Open Quantum Materials Database"}, "values": {"anisotropy_constant_MJ_per_m3": 0.1, "anisotropy_energy_meV_per_magnetic_atom": 0.036, "hard_axis": "a", "direction_is_clear_of_the_k_point_error": false, "orbital_moments_μB": {"spins along b": {"Mn": 0.059, "Ir": -0.011}, "spins along c": {"Mn": 0.056, "Ir": 0.017}}}, "ground_state": {"method": "r²SCAN", "program": "dft", "energy_above_hull_meV_per_atom": 0, "magnetic_order": "antiferromagnetic"}, "notes_on_the_results": {"notes": ["In the calculated order, spins are parallel out to 3.47 Å, and opposed in half of the Mn–Mn pairs at 4.06 Å and in half at 5.34 Å. The real crystal's pattern can be another.", "Spin–orbit coupling is added to the collinear state by second variation. In r²SCAN the spin moments within atomic spheres are Mn ±3.69; Ir ±0.15 and 0.00 μB.", "The easiest direction comes out as b. Spins along c cost 0.036 meV per magnetic atom more, and along a, the hardest, 3.770. The barrier between the first two is K = 0.10 MJ/m³, to within about 0.13 from the k-points and how they are summed. K is too near its error, so which direction is easier isn't settled. The order has less symmetry than the crystal, and this is for the domain whose spins are reversed by the shortest step along b and kept by that along a.", "In meV per magnetic atom, the energy along c less that along b is made of +0.079 from spin–orbit coupling in second variation with smearing, +0.075 from removing the smearing and −0.119 from the dipolar fields between the atoms (without a sample's shape). Half the change in each element's spin–orbit energy is Ti +0.054, Mn −0.027, Ir −0.042. That splits what two elements cause together equally between them, and would add up to the first part if second order were exact. Here the shares add up to −0.014, which is far from it, so they are at best a rough guide to which element causes the anisotropy.", "Orbital moments are means over a site's atoms, projected on orthogonalised (Löwdin) atomic orbitals, in second variation, and positive where parallel to the atom's spin.", "The dipolar part is summed over the spin density of the run without spin–orbit coupling. It leaves out each atom's field on itself, taking an atom to be all the points that lie nearest to it.", "In its projected form, r²SCAN sees the spin density only along the direction that is being tested, so a tilt of the spins away from that direction has no exchange field.", "The finest k-mesh has 13,365 points. The directions' energies are summed on it by tetrahedra, which have no smearing but converge more slowly with the k-mesh. The density, the spin and orbital moments and the elements' shares have a Gaussian smearing of 0.1 eV. The PAW data and the cutoff, of 627 eV, are the defaults of the DFT code.", "The remaining notes are on the crystal's structure and ground state.", "In its magnetic order, a distortion strains the crystal by up to 0.2%, which is averaged out in the structure that is given."]}, "run_times": {"this_property": ["r²SCAN single point (8 atoms, 495 k-points, spin-polarised): 49 s on 4 vCPUs (Intel Xeon).", "NumPy and SciPy, dipolar sum over the spin density: 6 s on 4 vCPUs (Intel Xeon).", "r²SCAN single point with force-theorem magnetic anisotropy, continued from the converged state, 2 runs (8 atoms, 495 k-points, spin-polarised): 13 min (3,960-point k-mesh for the non-self-consistent bands) and 18 min (13,365-point k-mesh for the non-self-consistent bands) on 4 vCPUs (Intel Xeon).", "Together these used 2.1 vCPU-hours."]}}